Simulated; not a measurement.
{"material": "amorphous SiO₂/largely crystalline HfO₂ with an oxide layer of 50% Dy and 50% Sn", "family": "dipole layers between amorphous silica and largely crystalline hafnia", "design": {"dopant": "Sn", "codopant": "Dy", "share": 50}, "added_cations_1e14_per_cm2": {"Dy": 3.63, "Sn": 3.63}, "method": "Learned potentials made this structure. NEP89 quenched the two films, and PET-MAD relaxed them, and then, with every mass set to 25 u, melted the middle of the stack at 5000 K, held it at 3200 K for 4.5 ps, cooled it to 1400 K in 9 ps and then to 100 K, and relaxed it. r²SCAN in our DFT code at 500 eV (PAW, Γ point, dipole correction) then relaxed it for up to 12 steps, towards 0.12 eV/Å. Atoms tagged 0 stayed where the potentials put them, and those tagged 2 moved as one body. The undoped stacks' and crystalline oxides' values were calculated beforehand in our DFT code, with the same PAW files. A threshold shift is the vacuum step of a blank, which is the same stack with a layer of HfO₂, less this stack's. The learned potential is poor for open 4f shells, so it melted Y in place of Dy, and only the DFT relaxation tells the two apart. There Dy is trivalent, with its 4f electrons held in the core, so their levels are left out of the gap.", "check_against_measurements": "This method missed its check: for six elements, differences between mean shifts were 0.32 V off, where 0.25 was allowed and predicting no change gives 0.44. That supports a large change's direction, and not its size. The other quantities are unchecked. Measured with Dy alone, in other stacks: about −0.25 V from a 1 nm cap, of which an unknown share reached the interface (Van Elshocht et al., Journal of Vacuum Science and Technology B 27, 209, 2009). No measured shift was compared for Sn.", "limits": "There is no silicon channel, gate metal or fixed charge, and the layer was put at the interface by hand. The potentials have no explicit long-range electrostatics. PET-MAD's energies favour large dipoles more than r²SCAN's do, so it probably exaggerates differences between layers. The slab's free faces can set its gap. The melt's height is fixed by an assumed volume for each oxide, which the added thickness mostly repeats.", "note": "This is one small glass. Its step scatters from glass to glass by 0.6 to 1.2 V, depending on the layer, so only the mean of many is a prediction. A state's shares are as our DFT code divides it among the atoms, and another division would give other shares.", "caution": "Some of these results are doubtful; see the notes after them.", "zero_of_the_shifts": "The blank only adds HfO₂ to HfO₂, which should shift nothing, yet its vacuum step lies 0.26 ± 0.05 V from that of the stack with no layer, for an unknown cause. So the zero of these shifts is unsure by about that much, and those from the blank were mostly more negative than the measured ones. This layer's mean shift is negative from the blank and positive from the stack with no layer, so the calculation doesn't show which way it moves a threshold.", "threshold_shift_of_all_cells_V": {"mean": -0.231, "standard_error": 0.069, "cells": 121, "mean_from_the_stack_with_no_layer": 0.03}, "left_out_of_the_mean_because": "the gap was under 0.2 eV", "r2SCAN": {"vacuum_step_hafnia_less_silica_eV": -1.885, "slab_gap_eV": 0.023, "highest_filled_state_shares": {"O": 0.9, "Si": 0.01, "Hf": 0.01, "Sn": 0.07, "Dy": 0.01}, "lowest_empty_state_shares": {"O": 0.97, "Si": 0.01, "Hf": 0.01, "Sn": 0.0, "Dy": 0.01}, "threshold_shift_V": 0.225, "largest_force_left_eV_per_angstrom": 0.111, "dopants": {"Dy": {"effective_coordination_number": 5.24, "oxygen_bond_angstrom": 2.256, "share_of_its_oxygens_on_Si": 0.26, "share_of_its_oxygens_on_Hf": 0.63}, "Sn": {"effective_coordination_number": 4.34, "oxygen_bond_angstrom": 2.049, "share_of_its_oxygens_on_Si": 0.65, "share_of_its_oxygens_on_Hf": 0.29}}, "Si_O_Si_bridges": 40, "oxygens_on_one_Si": 16, "O_O_bonds": 0}, "structure_from_the_learned_potentials": {"cell_angstrom": [10.5, 10.5, 29.0], "elements": "O O O O O O Si O O O O Si O Si O O O O O O Si Si O O O Si O O Si Si O O Si O O O Si Si O O O Si O Si O Si O O O O O Si Si Si O O Si Si O Si O Si O Si O O O Si O O O Si O Hf Hf O O Hf O Hf Hf O O Hf O O Hf O O O O O Hf Hf Hf O O O O O O Hf O Hf O O O Hf O Hf O Hf Hf Hf O O Hf O O O O O O Hf O O O O O O O O Hf O O O Hf Hf O O Hf Hf O O O O Sn O O Dy O Dy Dy O Dy O Sn O Sn O O O Sn O O O", "tags": "0111001010010010101010111001010000101100101101000110011100100100110111011222112211222222211111112221222212221112211111212111122211211221212221111111111111111111111111", "positions_angstrom": [[5.513, 0.102, 5.379], [9.639, 0.448, 9.478], [10.414, 6.352, 11.974], [5.788, 6.042, 12.698], [1.048, 9.253, 6.142], [4.401, 6.578, 8.267], [4.326, 3.557, 9.524], [0.268, 1.223, 5.337], [8.142, 2.216, 11.109], [9.171, 1.807, 7.324], [7.974, 6.078, 5.209], [4.634, 1.662, 11.871], [6.774, 4.021, 6.188], [9.333, 6.546, 7.951], [3.679, 7.654, 14.656], [2.059, 8.61, 8.456], [9.989, 8.624, 10.784], [5.366, 3.629, 8.269], [9.281, 6.505, 9.56], [2.837, 3.448, 8.829], [5.001, 7.766, 9.215], [8.251, 4.642, 5.988], [4.328, 4.717, 10.658], [7.981, 7.205, 11.863], [5.747, 8.578, 12.739], [6.03, 10.327, 8.393], [4.247, 4.987, 6.225], [6.438, 0.432, 9.791], [10.263, 1.562, 8.476], [2.366, 8.727, 10.024], [8.074, 7.434, 7.396], [4.642, 2.486, 5.97], [9.298, 1.867, 5.704], [9.106, 3.44, 5.266], [8.066, 10.079, 11.456], [2.879, 0.58, 5.878], [7.208, 0.904, 11.135], [1.435, 6.034, 11.476], [4.71, 0.629, 7.852], [7.489, 8.835, 5.282], [4.222, 2.81, 12.93], [4.408, 0.924, 6.262], [1.977, 7.332, 10.722], [7.174, 0.723, 16.411], [7.22, 0.104, 7.339], [6.364, 7.343, 11.897], [5.75, 8.758, 8.156], [9.016, 5.047, 7.377], [2.831, 7.26, 6.322], [1.763, 2.381, 11.23], [1.692, 10.037, 10.612], [1.318, 0.357, 6.258], [1.547, 7.996, 7.048], [1.597, 3.331, 9.931], [1.301, 1.492, 14.041], [1.307, 4.835, 10.426], [7.268, 7.373, 5.963], [4.265, 6.544, 6.645], [6.014, 7.212, 10.316], [5.257, 3.793, 6.657], [1.049, 0.831, 7.795], [8.938, 8.895, 15.389], [5.643, 7.14, 6.003], [7.098, 10.354, 5.727], [4.599, 2.186, 10.359], [3.994, 8.716, 10.06], [0.276, 7.023, 7.331], [9.581, 10.164, 10.886], [0.796, 7.47, 18.874], [0.219, 2.92, 9.175], [8.124, 0.929, 5.065], [9.351, 7.164, 11.05], [2.929, 2.477, 16.647], [0.5, 1.856, 23.504], [0.5, 7.111, 23.502], [5.752, 3.009, 23.926], [9.396, 9.977, 20.341], [1.552, 7.819, 14.854], [9.254, 8.26, 23.927], [9.251, 9.696, 22.398], [0.505, 0.922, 19.727], [9.193, 1.891, 19.902], [2.245, 8.258, 23.928], [7.5, 7.112, 23.507], [7.499, 0.607, 21.918], [3.999, 0.606, 21.915], [2.25, 4.445, 22.405], [5.75, 8.26, 23.935], [9.25, 5.818, 23.876], [6.028, 7.065, 19.51], [5.86, 4.654, 20.304], [3.658, 7.58, 18.92], [4.131, 9.357, 13.752], [5.57, 8.736, 18.225], [7.461, 0.668, 19.696], [2.171, 9.955, 20.275], [7.503, 3.333, 22.111], [4.0, 5.858, 21.92], [0.503, 5.849, 21.923], [9.222, 8.111, 16.867], [0.501, 3.324, 22.113], [3.999, 7.109, 23.507], [5.747, 0.569, 23.872], [2.249, 9.694, 22.397], [5.807, 1.817, 19.561], [0.5, 8.573, 22.104], [2.253, 5.816, 23.877], [5.752, 4.449, 22.401], [9.094, 7.098, 20.041], [4.149, 0.827, 19.835], [6.623, 1.92, 15.508], [5.75, 9.697, 22.403], [9.254, 4.447, 22.404], [7.514, 5.818, 19.762], [5.75, 7.418, 16.867], [9.239, 4.533, 20.27], [2.248, 3.46, 18.248], [5.633, 9.883, 20.3], [2.248, 3.006, 23.933], [7.596, 5.019, 15.293], [4.0, 3.332, 22.116], [0.575, 4.613, 18.177], [2.237, 4.941, 20.248], [4.244, 5.807, 19.685], [7.915, 1.402, 17.738], [9.249, 0.566, 23.871], [4.001, 8.58, 22.118], [0.499, 0.599, 21.919], [0.432, 10.019, 18.276], [0.56, 2.051, 17.916], [7.499, 5.859, 21.923], [8.354, 10.38, 15.608], [9.453, 8.635, 18.826], [9.25, 3.008, 23.93], [5.748, 5.818, 23.875], [10.378, 9.01, 14.673], [7.5, 1.863, 23.5], [2.234, 8.864, 18.472], [7.499, 8.58, 22.116], [2.249, 0.564, 23.869], [3.999, 1.859, 23.501], [0.355, 5.77, 19.797], [2.434, 2.05, 19.715], [0.355, 6.312, 15.449], [6.022, 10.221, 16.876], [8.36, 5.404, 17.92], [1.735, 0.552, 12.354], [3.841, 0.392, 14.958], [4.518, 4.692, 14.644], [1.786, 0.723, 15.944], [7.551, 9.328, 18.726], [9.212, 3.226, 18.2], [4.628, 2.529, 15.227], [7.989, 7.703, 14.81], [5.876, 6.412, 15.048], [2.144, 9.208, 13.335], [9.664, 2.644, 12.448], [3.857, 4.653, 18.179], [4.174, 4.835, 12.684], [6.106, 1.149, 12.289], [2.0, 8.912, 16.437], [3.742, 0.353, 12.164], [8.951, 6.171, 16.026], [10.238, 0.605, 12.052], [2.367, 5.693, 12.752], [3.836, 10.159, 18.235]]}, "structure_after_r2SCAN": {"cell_angstrom": [10.5, 10.5, 29.0], "elements": "O O O O O O Si O O O O Si O Si O O O O O O Si Si O O O Si O O Si Si O O Si O O O Si Si O O O Si O Si O Si O O O O O Si Si Si O O Si Si O Si O Si O Si O O O Si O O O Si O Hf Hf O O Hf O Hf Hf O O Hf O O Hf O O O O O Hf Hf Hf O O O O O O Hf O Hf O O O Hf O Hf O Hf Hf Hf O O Hf O O O O O O Hf O O O O O O O O Hf O O O Hf Hf O O Hf Hf O O O O Sn O O Dy O Dy Dy O Dy O Sn O Sn O O O Sn O O O", "tags": "0111001010010010101010111001010000101100101101000110011100100100110111011222112211222222211111112221222212221112211111212111122211211221212221111111111111111111111111", "positions_angstrom": [[5.513, 0.102, 5.379], [9.692, 0.441, 9.508], [10.548, 6.346, 12.023], [5.965, 6.004, 12.564], [1.048, 9.253, 6.142], [4.401, 6.578, 8.267], [4.335, 3.589, 9.507], [0.268, 1.223, 5.337], [8.219, 2.209, 11.025], [9.171, 1.807, 7.324], [7.974, 6.078, 5.209], [4.703, 1.696, 11.824], [6.774, 4.021, 6.188], [9.333, 6.546, 7.951], [4.25, 7.585, 14.507], [2.059, 8.61, 8.456], [10.066, 8.604, 10.775], [5.366, 3.629, 8.269], [9.393, 6.451, 9.56], [2.837, 3.448, 8.829], [5.067, 7.724, 9.191], [8.251, 4.642, 5.988], [4.337, 4.749, 10.652], [8.144, 7.1, 11.83], [6.049, 8.571, 12.529], [6.03, 10.327, 8.393], [4.247, 4.987, 6.225], [6.448, 0.381, 9.822], [10.263, 1.562, 8.476], [2.431, 8.626, 10.004], [8.074, 7.434, 7.396], [4.642, 2.486, 5.97], [9.298, 1.867, 5.704], [9.106, 3.44, 5.266], [8.147, 10.099, 11.482], [2.879, 0.58, 5.878], [7.279, 0.901, 11.106], [1.554, 5.994, 11.532], [4.71, 0.629, 7.852], [7.489, 8.835, 5.282], [4.277, 2.83, 12.9], [4.408, 0.924, 6.262], [2.018, 7.188, 10.601], [7.894, 0.663, 16.246], [7.22, 0.104, 7.339], [6.557, 7.273, 11.73], [5.75, 8.758, 8.156], [9.016, 5.047, 7.377], [2.831, 7.26, 6.322], [1.808, 2.202, 11.207], [1.774, 9.922, 10.635], [1.318, 0.357, 6.258], [1.547, 7.996, 7.048], [1.65, 3.233, 9.967], [1.677, 1.217, 14.128], [1.412, 4.657, 10.685], [7.268, 7.373, 5.963], [4.265, 6.544, 6.645], [6.188, 7.14, 10.173], [5.257, 3.793, 6.657], [1.049, 0.831, 7.795], [9.505, 8.779, 15.198], [5.643, 7.14, 6.003], [7.098, 10.354, 5.727], [4.658, 2.225, 10.328], [4.057, 8.584, 10.121], [0.276, 7.023, 7.331], [9.661, 10.141, 10.904], [1.616, 7.381, 18.736], [0.229, 2.902, 9.24], [8.124, 0.929, 5.065], [9.515, 7.118, 11.03], [3.675, 2.351, 16.545], [1.329, 1.698, 23.312], [1.329, 6.953, 23.31], [6.582, 2.851, 23.734], [10.239, 9.816, 20.133], [2.073, 7.588, 14.642], [10.083, 8.103, 23.735], [10.08, 9.538, 22.206], [1.333, 0.767, 19.578], [10.011, 1.746, 19.724], [3.074, 8.101, 23.736], [8.329, 6.954, 23.315], [8.329, 0.449, 21.726], [4.828, 0.449, 21.723], [3.079, 4.287, 22.213], [6.58, 8.102, 23.743], [10.08, 5.66, 23.684], [6.852, 6.905, 19.25], [6.658, 4.516, 20.101], [4.513, 7.43, 18.624], [4.508, 9.34, 13.548], [6.368, 8.649, 18.164], [8.287, 0.581, 19.548], [2.993, 9.796, 20.048], [8.333, 3.175, 21.919], [4.829, 5.7, 21.728], [1.332, 5.692, 21.731], [9.814, 8.016, 16.669], [1.331, 3.166, 21.921], [4.829, 6.951, 23.315], [6.576, 0.411, 23.68], [3.078, 9.536, 22.205], [6.599, 1.666, 19.412], [1.329, 8.416, 21.912], [3.082, 5.658, 23.685], [6.581, 4.291, 22.209], [9.873, 6.948, 19.729], [4.925, 0.695, 19.672], [7.202, 1.798, 15.373], [6.579, 9.539, 22.211], [10.083, 4.289, 22.212], [8.322, 5.626, 19.571], [6.814, 7.372, 16.704], [10.056, 4.4, 20.048], [3.046, 3.369, 18.134], [6.416, 9.705, 20.084], [3.077, 2.848, 23.741], [7.978, 4.978, 15.098], [4.83, 3.174, 21.924], [1.376, 4.522, 18.007], [3.068, 4.8, 20.03], [5.047, 5.655, 19.503], [8.662, 1.333, 17.538], [10.078, 0.408, 23.679], [4.83, 8.422, 21.926], [1.329, 0.442, 21.727], [1.257, 9.925, 18.042], [1.381, 1.937, 17.788], [8.328, 5.701, 21.731], [9.01, 10.298, 15.402], [10.268, 8.525, 18.594], [10.08, 2.85, 23.738], [6.577, 5.66, 23.683], [10.893, 8.768, 14.406], [8.33, 1.705, 23.308], [3.046, 8.704, 18.229], [8.328, 8.423, 21.924], [3.078, 0.406, 23.677], [4.828, 1.701, 23.309], [1.169, 5.666, 19.625], [3.247, 1.918, 19.571], [0.8, 6.136, 15.292], [6.781, 10.049, 16.67], [9.039, 5.166, 17.676], [1.87, 0.381, 12.362], [4.393, 0.334, 14.832], [4.902, 4.662, 14.565], [2.419, 0.605, 15.995], [8.354, 9.286, 18.542], [10.05, 3.106, 18.047], [5.201, 2.469, 15.038], [8.459, 7.65, 14.652], [6.268, 6.38, 14.842], [2.56, 9.015, 13.188], [9.826, 2.63, 12.21], [4.69, 4.518, 17.982], [4.32, 4.854, 12.656], [6.196, 1.231, 12.281], [2.602, 8.716, 16.228], [3.883, 0.343, 12.082], [9.398, 6.066, 15.849], [10.353, 0.536, 12.102], [2.552, 5.863, 12.838], [4.645, 10.031, 18.026]]}, "notes_on_the_results": {"known_limit": "Where our DFT code holds a lanthanide's 4f shell in the core, it uses pslibrary's PAW files with an added f projector. That projector was set by agreement with VASP, so a repeat in VASP isn't wholly independent. "}, "run_times": ["melt and quench of 2 cells with the learned potential PET-MAD, 64 runs (166 atoms): 2,540 to 7,335 s each on 4 vCPUs (AMD EPYC, Intel Xeon).", "r²SCAN relaxation in our DFT code, 127 runs (166 atoms): 110 to 2,167 s each on 16 vCPUs (AMD EPYC, Intel Xeon).", "HSE06 single point in our DFT code, 3 runs (166 atoms): 571 to 743 s each on 16 vCPUs (AMD EPYC)."]}